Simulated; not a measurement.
{"formula": "Li2ZrF6", "space_group": "P-31m", "property": "the optical frequencies, with the atoms that move in each", "method": {"name": "lattice dynamics at Γ, starting from the crystal as relaxed in BLYP", "program": "our DFT code", "run_in": "BLYP", "as_run": ["Our DFT code calculated the vibrations at Γ by perturbation theory in BLYP, for the relaxed crystal."], "in_general": "The harmonic frequencies at the zone centre of the primitive cell are calculated in the ground state's own method and magnetic order, for a metal or an insulator. They leave out the longitudinal shift, anharmonicity and the rest of the zone, so they can't show that a crystal is stable. Against 15 or more crystals' measurements, r²SCAN's and HSE06's highest frequency was typically 2 or 3% off, more if soft. Our DFT code gives the force constants, or VASP the forces on displaced atoms, from which our own scripts take them. The scripts impose the crystal's symmetry and the acoustic sum rule, and find the modes."}, "notes": ["Our DFT code calculated the vibrations at Γ by perturbation theory in BLYP, for the relaxed crystal."], "values": {"lowest_optical_vibration_at_Γ_in_cm⁻¹": 159, "highest_vibration_at_Γ_without_the_longitudinal_shift_in_cm⁻¹": 546}, "structure": {"cell": {"a": 5.085, "c": 4.73}, "sites": [["Li", "2c", "1/3", "2/3", 0], ["Zr", "1b", 0, 0, 0.5], ["F", "6k", 0.3256, 0, 0.2445]], "relaxed_in": "BLYP", "starting_structure": "a measured one from the Crystallography Open Database"}, "notes_on_the_results": {"notes": ["Optical vibrations at Γ in cm⁻¹, each with the element that has the largest share of its kinetic energy: 159 (×2, 100% F), 172 (66% F), 177 (×2, 75% F), 182 (83% F), 206 (83% Li), 218 (×2, 79% F), 231 (×2, 99% F), 247 (100% F), 251 (×2, 70% Li), 268 (71% Li), 291 (100% F), 321 (×2, 85% Li), 421 (×2, 69% F), 453 (×2, 86% F), 467 (54% F), 546 (100% F). In a polar crystal these are the transverse frequencies.", "Each element's frequency in cm⁻¹, if one of its atoms moved in every primitive cell, all in step, with the other atoms held, as a root mean square over sites and directions: Li 283, Zr 254 and F 296. The root mean square of all the frequencies at Γ, with the three acoustic ones as zero, is 289 cm⁻¹."]}, "run_times": {"this_calculation": ["Our DFT code, BLYP DFPT Γ-point phonons with their ground state (9 atoms, 96 k-points): 8 s on 4 vCPUs (AMD EPYC)."]}}